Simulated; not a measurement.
{"formula": "Y2NbRh5Ga2", "space_group": "P4/mbm", "property": "Bader charges", "method": {"name": "r²SCAN, with Bader's analysis of the density", "program": "our DFT code", "known_error": "In our tests on over 100 crystals, our DFT code's and VASP's mean charges of an element differed by 0.01 e in the median, and by about 0.3 e at most, in perchlorates, where our DFT code's match a calculation with all the electrons."}, "notes": ["Sites are numbered by element in the order of the structure's list, and are given only where an element's atoms differ by 0.05 e or more.", "A Bader charge is not an oxidation state: in a salt it's usually smaller, and in an alloy it also counts how the atoms share the space.", "Our own script averages the atoms' charges, and gives any maximum of the density on a bond between two like atoms of a non-metal or metalloid to those atoms.", "Electrons between the atoms, as in an electride, count as an atom's unless the density has a maximum there."], "structure": {"cell": {"a": 9.789, "c": 3.521}, "sites": [["Y", "4g", 0.1725, 0.6725, 0], ["Nb", "2a", 0, 0, 0], ["Rh", "2c", 0, 0.5, 0.5], ["Rh", "8j", 0.0662, 0.202, 0.5], ["Ga", "4g", 0.375, 0.875, 0]], "relaxed_in": "r²SCAN", "starting_structure": "a calculated one from the Alexandria database"}, "values": {"mean_charges_e": {"Y": 1.73, "Nb": 1.35, "Rh": -1.04, "Ga": 0.19}, "charges_of_unlike_sites_e": {"Rh1": -0.99, "Rh2": -1.05}, "mean_basin_volumes_Å3": {"Y": 14.2, "Nb": 14.2, "Rh": 20.3, "Ga": 12.5}}, "ground_state": {"method": "r²SCAN", "program": "our DFT code", "energy_above_hull_meV_per_atom": 22, "magnetic_order": "none"}, "run_times": {"this_property": ["Our DFT code, r²SCAN single point with Bader charges (20 atoms, 252 k-points): 27 s on 16 vCPUs (Intel Xeon)."]}}